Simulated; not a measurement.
{"series": "A film of tetragonal (P4mm) BaTiO₃ (001), ending in BaO, at the polar bulk's lattice, between Pt(001) electrodes", "what_changes": "the film's thickness", "about": "These values are gathered from the members' own records, and the series may have further members that aren't given here. A pair of members is compared in the methods that have both. The methods disagree on it if two put it in opposite orders, each by more than any stated margin, and it's otherwise too close to tell if one is within that margin. Signs are counted likewise. A percentage is null where the mean size is within the margin. Agreement between methods doesn't show that they're right.", "quantities": [{"quantity": "the electron barrier at the top electrode, with the polarisation pointing towards it, with HSE06's band edges, in eV", "methods_and_checks": ["Each is a shorted, periodic stack at 0 K, relaxed in r²SCAN+rVV10 in VASP from one domain, with interfaces that the learned potential PET-MAD proposed. The other methods are single points on that structure. The electrodes are strained onto the film, by amounts and in cells that can differ between members. An alloy is one ordered arrangement. A stack with an electrode of pure Fe, Co or Ni has collinear spin, and any other has no spin, even if it's magnetic. A barrier is the distance from the Fermi level to the film's band edge, extrapolated to its outermost cations along the straight line of the electrostatic potential at its middle's atoms, whose slope is the field. In a polar (001) fluorite that line is fitted with a tail from each face, which falls to 31% a plane, so its field is the one that the middle would have without the faces' distortions. The values with HSE06's edges are r²SCAN+rVV10's, moved by HSE06's shift of the edge in the film's bulk, so for one bulk their changes are r²SCAN+rVV10's own. These ideal interfaces miss our marks against measured ones, which are rough, oxidised and full of defects. Our 52 barriers with HSE06's edges are a mean of 0.6 eV (28%) off, counting three that we couldn't calculate as wholly wrong, and their changes between electrodes 0.47 eV (94%), with 71% of signs right. In GaN the Fermi level always came out too near the valence band, by up to 1.2 eV. In our own tests, HSE06 in the whole stack differed from its edges alone by a mean of 0.15 eV, and by up to 0.7 (25%). An electrode twice as thick moved two stacks' barriers by up to 0.07 eV (3%), and Quantum ESPRESSO matched VASP's PBEsol barriers to a mean of 0.01 eV (under 1%). Faces of nearly the same energy can have very different barriers, and the search can miss a lower one. Between HfO₂, Hf₀.₅Zr₀.₅O₂ and ZrO₂ on one electrode, beyond the usual shift between those films, 30% of the barriers differed by over 0.25 eV (14% of their mean), and the worst by 2.5 eV, which can reverse the change on switching. So such a difference may come from the face that was found, and not from the film or electrode."], "members": [{"member": "9 cation planes", "note": "It has doubts on its thinness.", "HSE06's edges on r²SCAN+rVV10's line-up": 1.26}, {"member": "13 cation planes", "HSE06's edges on r²SCAN+rVV10's line-up": 1.41}, {"member": "17 cation planes", "HSE06's edges on r²SCAN+rVV10's line-up": 1.45}, {"member": "21 cation planes", "HSE06's edges on r²SCAN+rVV10's line-up": 1.46}, {"member": "25 cation planes", "HSE06's edges on r²SCAN+rVV10's line-up": 1.46}]}, {"quantity": "the electron barrier at the top electrode, with the polarisation pointing towards it, in eV", "methods_and_checks": ["Each is a shorted, periodic stack at 0 K, relaxed in r²SCAN+rVV10 in VASP from one domain, with interfaces that the learned potential PET-MAD proposed. The other methods are single points on that structure. The electrodes are strained onto the film, by amounts and in cells that can differ between members. An alloy is one ordered arrangement. A stack with an electrode of pure Fe, Co or Ni has collinear spin, and any other has no spin, even if it's magnetic. A barrier is the distance from the Fermi level to the film's band edge, extrapolated to its outermost cations along the straight line of the electrostatic potential at its middle's atoms, whose slope is the field. In a polar (001) fluorite that line is fitted with a tail from each face, which falls to 31% a plane, so its field is the one that the middle would have without the faces' distortions. These ideal interfaces miss our marks against measured ones, which are rough, oxidised and full of defects. Our 52 barriers with HSE06's edges are a mean of 0.6 eV (28%) off, counting three that we couldn't calculate as wholly wrong, and their changes between electrodes 0.47 eV (94%), with 71% of signs right. In GaN the Fermi level always came out too near the valence band, by up to 1.2 eV. In our own tests, HSE06 in the whole stack differed from its edges alone by a mean of 0.15 eV, and by up to 0.7 (25%). An electrode twice as thick moved two stacks' barriers by up to 0.07 eV (3%), and Quantum ESPRESSO matched VASP's PBEsol barriers to a mean of 0.01 eV (under 1%). Faces of nearly the same energy can have very different barriers, and the search can miss a lower one. Between HfO₂, Hf₀.₅Zr₀.₅O₂ and ZrO₂ on one electrode, beyond the usual shift between those films, 30% of the barriers differed by over 0.25 eV (14% of their mean), and the worst by 2.5 eV, which can reverse the change on switching. So such a difference may come from the face that was found, and not from the film or electrode."], "members": [{"member": "9 cation planes", "note": "It has doubts on its thinness.", "r²SCAN+rVV10": 0.87, "PBEsol": 0.7, "LDA": 0.61, "RPBE": 0.73, "TASK": 1.07}, {"member": "13 cation planes", "r²SCAN+rVV10": 1.02, "PBEsol": 0.84, "LDA": 0.75, "RPBE": 0.87, "TASK": 1.23}, {"member": "17 cation planes", "r²SCAN+rVV10": 1.06, "PBEsol": 0.87, "LDA": 0.78, "RPBE": 0.9, "TASK": 1.27}, {"member": "21 cation planes", "r²SCAN+rVV10": 1.07, "PBEsol": 0.88, "LDA": 0.79, "RPBE": 0.92, "TASK": 1.29}, {"member": "25 cation planes", "r²SCAN+rVV10": 1.07, "PBEsol": 0.9, "LDA": 0.81, "RPBE": 0.93, "TASK": 1.31}], "agreement": {"margin": 0.05, "all methods": {"on_each_member's_sign": {"agree": 5, "disagree": 0}, "on_each_pair's_order": {"agree": 4, "disagree": 0, "too_close_to_tell": 6}}, "PBEsol against r²SCAN+rVV10": {"on_each_member's_sign": {"agree": 5, "disagree": 0}, "on_each_pair's_order": {"agree": 4, "disagree": 0, "too_close_to_tell": 6}, "mean_difference": -0.18, "mean_absolute_difference_as_percent_of_the_mean_size": 17.7, "mean_absolute_difference_in_changes_between_members_as_percent_of_their_mean_size": 13.3}, "LDA against r²SCAN+rVV10": {"on_each_member's_sign": {"agree": 5, "disagree": 0}, "on_each_pair's_order": {"agree": 4, "disagree": 0, "too_close_to_tell": 6}, "mean_difference": -0.27, "mean_absolute_difference_as_percent_of_the_mean_size": 26.5, "mean_absolute_difference_in_changes_between_members_as_percent_of_their_mean_size": 13.3}, "RPBE against r²SCAN+rVV10": {"on_each_member's_sign": {"agree": 5, "disagree": 0}, "on_each_pair's_order": {"agree": 4, "disagree": 0, "too_close_to_tell": 6}, "mean_difference": -0.148, "mean_absolute_difference_as_percent_of_the_mean_size": 14.5, "mean_absolute_difference_in_changes_between_members_as_percent_of_their_mean_size": 11.1}, "TASK against r²SCAN+rVV10": {"on_each_member's_sign": {"agree": 5, "disagree": 0}, "on_each_pair's_order": {"agree": 4, "disagree": 0, "too_close_to_tell": 6}, "mean_difference": 0.216, "mean_absolute_difference_as_percent_of_the_mean_size": 21.2, "mean_absolute_difference_in_changes_between_members_as_percent_of_their_mean_size": 20.0}}}, {"quantity": "the electron barrier at the top electrode, with the polarisation pointing away from it, with HSE06's band edges, in eV", "methods_and_checks": ["Each is a shorted, periodic stack at 0 K, relaxed in r²SCAN+rVV10 in VASP from one domain, with interfaces that the learned potential PET-MAD proposed. The other methods are single points on that structure. The electrodes are strained onto the film, by amounts and in cells that can differ between members. An alloy is one ordered arrangement. A stack with an electrode of pure Fe, Co or Ni has collinear spin, and any other has no spin, even if it's magnetic. A barrier is the distance from the Fermi level to the film's band edge, extrapolated to its outermost cations along the straight line of the electrostatic potential at its middle's atoms, whose slope is the field. In a polar (001) fluorite that line is fitted with a tail from each face, which falls to 31% a plane, so its field is the one that the middle would have without the faces' distortions. The values with HSE06's edges are r²SCAN+rVV10's, moved by HSE06's shift of the edge in the film's bulk, so for one bulk their changes are r²SCAN+rVV10's own. These ideal interfaces miss our marks against measured ones, which are rough, oxidised and full of defects. Our 52 barriers with HSE06's edges are a mean of 0.6 eV (28%) off, counting three that we couldn't calculate as wholly wrong, and their changes between electrodes 0.47 eV (94%), with 71% of signs right. In GaN the Fermi level always came out too near the valence band, by up to 1.2 eV. In our own tests, HSE06 in the whole stack differed from its edges alone by a mean of 0.15 eV, and by up to 0.7 (25%). An electrode twice as thick moved two stacks' barriers by up to 0.07 eV (3%), and Quantum ESPRESSO matched VASP's PBEsol barriers to a mean of 0.01 eV (under 1%). Faces of nearly the same energy can have very different barriers, and the search can miss a lower one. Between HfO₂, Hf₀.₅Zr₀.₅O₂ and ZrO₂ on one electrode, beyond the usual shift between those films, 30% of the barriers differed by over 0.25 eV (14% of their mean), and the worst by 2.5 eV, which can reverse the change on switching. So such a difference may come from the face that was found, and not from the film or electrode."], "members": [{"member": "9 cation planes", "note": "It has doubts on its thinness.", "HSE06's edges on r²SCAN+rVV10's line-up": 1.0}, {"member": "13 cation planes", "HSE06's edges on r²SCAN+rVV10's line-up": 0.98}, {"member": "17 cation planes", "HSE06's edges on r²SCAN+rVV10's line-up": 0.99}, {"member": "21 cation planes", "HSE06's edges on r²SCAN+rVV10's line-up": 1.0}, {"member": "25 cation planes", "HSE06's edges on r²SCAN+rVV10's line-up": 0.99}]}, {"quantity": "the electron barrier at the top electrode, with the polarisation pointing away from it, in eV", "methods_and_checks": ["Each is a shorted, periodic stack at 0 K, relaxed in r²SCAN+rVV10 in VASP from one domain, with interfaces that the learned potential PET-MAD proposed. The other methods are single points on that structure. The electrodes are strained onto the film, by amounts and in cells that can differ between members. An alloy is one ordered arrangement. A stack with an electrode of pure Fe, Co or Ni has collinear spin, and any other has no spin, even if it's magnetic. A barrier is the distance from the Fermi level to the film's band edge, extrapolated to its outermost cations along the straight line of the electrostatic potential at its middle's atoms, whose slope is the field. In a polar (001) fluorite that line is fitted with a tail from each face, which falls to 31% a plane, so its field is the one that the middle would have without the faces' distortions. These ideal interfaces miss our marks against measured ones, which are rough, oxidised and full of defects. Our 52 barriers with HSE06's edges are a mean of 0.6 eV (28%) off, counting three that we couldn't calculate as wholly wrong, and their changes between electrodes 0.47 eV (94%), with 71% of signs right. In GaN the Fermi level always came out too near the valence band, by up to 1.2 eV. In our own tests, HSE06 in the whole stack differed from its edges alone by a mean of 0.15 eV, and by up to 0.7 (25%). An electrode twice as thick moved two stacks' barriers by up to 0.07 eV (3%), and Quantum ESPRESSO matched VASP's PBEsol barriers to a mean of 0.01 eV (under 1%). Faces of nearly the same energy can have very different barriers, and the search can miss a lower one. Between HfO₂, Hf₀.₅Zr₀.₅O₂ and ZrO₂ on one electrode, beyond the usual shift between those films, 30% of the barriers differed by over 0.25 eV (14% of their mean), and the worst by 2.5 eV, which can reverse the change on switching. So such a difference may come from the face that was found, and not from the film or electrode."], "members": [{"member": "9 cation planes", "note": "It has doubts on its thinness.", "r²SCAN+rVV10": 0.61, "PBEsol": 0.47, "LDA": 0.43, "RPBE": 0.51, "TASK": 0.78}, {"member": "13 cation planes", "r²SCAN+rVV10": 0.59, "PBEsol": 0.46, "LDA": 0.42, "RPBE": 0.5, "TASK": 0.76}, {"member": "17 cation planes", "r²SCAN+rVV10": 0.6, "PBEsol": 0.47, "LDA": 0.42, "RPBE": 0.51, "TASK": 0.76}, {"member": "21 cation planes", "r²SCAN+rVV10": 0.61, "PBEsol": 0.48, "LDA": 0.43, "RPBE": 0.51, "TASK": 0.77}, {"member": "25 cation planes", "r²SCAN+rVV10": 0.6, "PBEsol": 0.46, "LDA": 0.42, "RPBE": 0.5, "TASK": 0.75}], "agreement": {"margin": 0.05, "all methods": {"on_each_member's_sign": {"agree": 5, "disagree": 0}, "on_each_pair's_order": {"agree": 0, "disagree": 0, "too_close_to_tell": 10}}, "PBEsol against r²SCAN+rVV10": {"on_each_member's_sign": {"agree": 5, "disagree": 0}, "on_each_pair's_order": {"agree": 0, "disagree": 0, "too_close_to_tell": 10}, "mean_difference": -0.134, "mean_absolute_difference_as_percent_of_the_mean_size": 22.3, "mean_absolute_difference_in_changes_between_members_as_percent_of_their_mean_size": null}, "LDA against r²SCAN+rVV10": {"on_each_member's_sign": {"agree": 5, "disagree": 0}, "on_each_pair's_order": {"agree": 0, "disagree": 0, "too_close_to_tell": 10}, "mean_difference": -0.178, "mean_absolute_difference_as_percent_of_the_mean_size": 29.6, "mean_absolute_difference_in_changes_between_members_as_percent_of_their_mean_size": null}, "RPBE against r²SCAN+rVV10": {"on_each_member's_sign": {"agree": 5, "disagree": 0}, "on_each_pair's_order": {"agree": 0, "disagree": 0, "too_close_to_tell": 10}, "mean_difference": -0.096, "mean_absolute_difference_as_percent_of_the_mean_size": 15.9, "mean_absolute_difference_in_changes_between_members_as_percent_of_their_mean_size": null}, "TASK against r²SCAN+rVV10": {"on_each_member's_sign": {"agree": 5, "disagree": 0}, "on_each_pair's_order": {"agree": 0, "disagree": 0, "too_close_to_tell": 10}, "mean_difference": 0.162, "mean_absolute_difference_as_percent_of_the_mean_size": 26.9, "mean_absolute_difference_in_changes_between_members_as_percent_of_their_mean_size": null}}}, {"quantity": "the upward polarisation in the film's middle, as a share of the bulk's at the same strain, after relaxing from the upward state", "methods_and_checks": ["Each is a shorted, periodic stack at 0 K, relaxed in r²SCAN+rVV10 in VASP from one domain, with interfaces that the learned potential PET-MAD proposed. The other methods are single points on that structure. The electrodes are strained onto the film, by amounts and in cells that can differ between members. An alloy is one ordered arrangement. A stack with an electrode of pure Fe, Co or Ni has collinear spin, and any other has no spin, even if it's magnetic. The barriers' changes on switching also miss our mark. Eight are a mean of 0.7 eV (130%) from measured ones, which is worse than guessing no change. SrRuO₃'s screening length on BaTiO₃ is 2.1 and 3.4 times two measured ones. An electrode twice as thick moved two stacks' changes by 0.05 eV (14 and 10%). Faces of nearly the same energy can have very different barriers, and the search can miss a lower one. Between HfO₂, Hf₀.₅Zr₀.₅O₂ and ZrO₂ on one electrode, beyond the usual shift between those films, 30% of the barriers differed by over 0.25 eV (14% of their mean), and the worst by 2.5 eV, which can reverse the change on switching. So such a difference may come from the face that was found, and not from the film or electrode."], "members": [{"member": "9 cation planes", "note": "It has doubts on its thinness.", "r²SCAN+rVV10": 1.2}, {"member": "13 cation planes", "r²SCAN+rVV10": 1.14}, {"member": "17 cation planes", "r²SCAN+rVV10": 1.11}, {"member": "21 cation planes", "r²SCAN+rVV10": 1.1}, {"member": "25 cation planes", "r²SCAN+rVV10": 1.09}]}, {"quantity": "the top electrode's electron barrier with the polarisation pointing away from it, less that with it pointing towards it, in eV", "methods_and_checks": ["Each is a shorted, periodic stack at 0 K, relaxed in r²SCAN+rVV10 in VASP from one domain, with interfaces that the learned potential PET-MAD proposed. The other methods are single points on that structure. The electrodes are strained onto the film, by amounts and in cells that can differ between members. An alloy is one ordered arrangement. A stack with an electrode of pure Fe, Co or Ni has collinear spin, and any other has no spin, even if it's magnetic. A barrier is the distance from the Fermi level to the film's band edge, extrapolated to its outermost cations along the straight line of the electrostatic potential at its middle's atoms, whose slope is the field. In a polar (001) fluorite that line is fitted with a tail from each face, which falls to 31% a plane, so its field is the one that the middle would have without the faces' distortions. A cubic electrode on a perovskite starts from one registry in both polarities, and otherwise each polarity has its own lowest interfaces. A change in their bonding can outweigh the imperfect screening, and reverse the sign. The barriers' changes on switching also miss our mark. Eight are a mean of 0.7 eV (130%) from measured ones, which is worse than guessing no change. SrRuO₃'s screening length on BaTiO₃ is 2.1 and 3.4 times two measured ones. An electrode twice as thick moved two stacks' changes by 0.05 eV (14 and 10%). Faces of nearly the same energy can have very different barriers, and the search can miss a lower one. Between HfO₂, Hf₀.₅Zr₀.₅O₂ and ZrO₂ on one electrode, beyond the usual shift between those films, 30% of the barriers differed by over 0.25 eV (14% of their mean), and the worst by 2.5 eV, which can reverse the change on switching. So such a difference may come from the face that was found, and not from the film or electrode."]}, {"quantity": "the top electrode's effective screening length, in Å", "methods_and_checks": ["Each is a shorted, periodic stack at 0 K, relaxed in r²SCAN+rVV10 in VASP from one domain, with interfaces that the learned potential PET-MAD proposed. The other methods are single points on that structure. The electrodes are strained onto the film, by amounts and in cells that can differ between members. An alloy is one ordered arrangement. A stack with an electrode of pure Fe, Co or Ni has collinear spin, and any other has no spin, even if it's magnetic. A barrier is the distance from the Fermi level to the film's band edge, extrapolated to its outermost cations along the straight line of the electrostatic potential at its middle's atoms, whose slope is the field. In a polar (001) fluorite that line is fitted with a tail from each face, which falls to 31% a plane, so its field is the one that the middle would have without the faces' distortions. The effective screening length is ε₀ times the barrier's change on switching, over the displacement field's. A cubic electrode on a perovskite starts from one registry in both polarities, and otherwise each polarity has its own lowest interfaces. A change in their bonding can outweigh the imperfect screening, and reverse the sign. The barriers' changes on switching also miss our mark. Eight are a mean of 0.7 eV (130%) from measured ones, which is worse than guessing no change. SrRuO₃'s screening length on BaTiO₃ is 2.1 and 3.4 times two measured ones. An electrode twice as thick moved two stacks' changes by 0.05 eV (14 and 10%). Faces of nearly the same energy can have very different barriers, and the search can miss a lower one. Between HfO₂, Hf₀.₅Zr₀.₅O₂ and ZrO₂ on one electrode, beyond the usual shift between those films, 30% of the barriers differed by over 0.25 eV (14% of their mean), and the worst by 2.5 eV, which can reverse the change on switching. So such a difference may come from the face that was found, and not from the film or electrode."]}, {"quantity": "the field along the polarisation, in MV/cm", "methods_and_checks": ["Each is a shorted, periodic stack at 0 K, relaxed in r²SCAN+rVV10 in VASP from one domain, with interfaces that the learned potential PET-MAD proposed. The other methods are single points on that structure. The electrodes are strained onto the film, by amounts and in cells that can differ between members. An alloy is one ordered arrangement. A stack with an electrode of pure Fe, Co or Ni has collinear spin, and any other has no spin, even if it's magnetic. A barrier is the distance from the Fermi level to the film's band edge, extrapolated to its outermost cations along the straight line of the electrostatic potential at its middle's atoms, whose slope is the field. In a polar (001) fluorite that line is fitted with a tail from each face, which falls to 31% a plane, so its field is the one that the middle would have without the faces' distortions. A cubic electrode on a perovskite starts from one registry in both polarities, and otherwise each polarity has its own lowest interfaces. A change in their bonding can outweigh the imperfect screening, and reverse the sign. The barriers' changes on switching also miss our mark. Eight are a mean of 0.7 eV (130%) from measured ones, which is worse than guessing no change. SrRuO₃'s screening length on BaTiO₃ is 2.1 and 3.4 times two measured ones. An electrode twice as thick moved two stacks' changes by 0.05 eV (14 and 10%). Faces of nearly the same energy can have very different barriers, and the search can miss a lower one. Between HfO₂, Hf₀.₅Zr₀.₅O₂ and ZrO₂ on one electrode, beyond the usual shift between those films, 30% of the barriers differed by over 0.25 eV (14% of their mean), and the worst by 2.5 eV, which can reverse the change on switching. So such a difference may come from the face that was found, and not from the film or electrode."]}]}